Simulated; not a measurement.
{"material": "amorphous Si₀.₇Y₀.₃O₁.₁₃N₀.₄₈ on GaN", "family": "amorphous insulators on GaN and silicon carbide", "design": {"channel": "GaN", "host": "Si", "guest": "Y", "share": 0.3, "nitrogen": 0.3}, "what": "one periodic stack of amorphous Si₀.₇Y₀.₃O₁.₁₃N₀.₄₈ and GaN(0001), with two interfaces", "formula": "Ga120Y14H18N146O57Si33", "method": "Quenched from the melt with the learned potential PET-MAD, and partly relaxed in r²SCAN with the channel's inner planes held. The barriers use this stack's line-up, HSE06 edges for the channel, and dielectric-dependent PBE0 edges for the vibrating glass. The channel is two mirrored halves, whose backs are capped with hydrogen and face each other across a gap.", "check_against_measurements": {"summary": "Barriers for holes were compared with 18 photoemission values from three groups, mostly of simple oxides on GaN. A change of insulator within one group's values was 0.63 eV off, against 1.03 eV for predicting no change, but among the metal oxides alone it was hardly better than predicting no change. Barriers for electrons failed the same check (1.6 eV off, no better than no change), and oxynitrides, the interface's own dipole and the other properties are unchecked.", "properties": {"barrier for holes": {"bar": "missed, with an error in a change of 0.63 eV, where 0.5 was allowed and predicting no change gives 1.03", "least_change_taken_as_resolved": "0.65 eV"}}, "failed": {"barrier for electrons": "an error in a change of 1.63 eV, against a bar of 0.50 and 1.60 for predicting no change"}}, "known_limit": "Against 12 measured cases on GaN and SiC, ten of this method's conduction edges were within about 0.8 eV, as often high as low. MgO's was about 3 eV too low, and that of an oxide of Al and Ti 1.5 eV too high. So a change in the barrier for electrons between insulators was no better than predicting none.", "caveats": ["By our own rule, a cell is partly crystallised if its cations' strongest Bragg peak is over half a perfect crystal's. Glassy ones have 0.15 to 0.4 of it, and some lie between.", "The hybrid's gaps of these glasses can miss those of real films by about 2 eV either way. Silica's is 9.9 eV against a measured 8.9 (Afanas'ev and Stesmans, 2000), and MgO's barriers on GaN are 2.3 eV for holes and 0.1 for electrons, against a measured 1.2 and 2.8 (Supardan and colleagues, 2019)."], "against_photoemission": "This very pair wasn't compared. In the check's SiO₂ on GaN, the barrier for holes is within 0.1 eV of the median of 2 series of measurements (whose values span 1.2 eV). Nitrogen moves the valence edge, and this design may miss by another amount.", "quench_ps": 13.8, "partly_crystallised": false, "strongest_bragg_peak_of_the_cations": 0.162, "barriers_ev": {"electrons": 3.075, "holes": 0.024}, "r2scan_gap_at_one_k_point_ev": 1.01, "largest_force_left_ev_angstrom": 0.051, "structure_from_learned_potential": {"lattice_angstrom": [[9.567, 5.524, 0.0], [-9.567, 5.524, 0.0], [0.0, 0.0, 46.658]], "sites_fractional": [["Ga", 0.9937, 0.4907, 0.5997], ["Ga", 0.1538, 0.8285, 0.6054], ["Ga", 0.9957, 0.998, 0.5984], ["Ga", 0.1634, 0.3292, 0.6035], ["Ga", 0.3254, 0.6546, 0.6045], ["Ga", 0.3264, 0.162, 0.6014], ["Ga", 0.4924, 0.4946, 0.6057], ["Ga", 0.6695, 0.8326, 0.5972], ["Ga", 0.4976, 0.9949, 0.5949], ["Ga", 0.6675, 0.3278, 0.6012], ["Ga", 0.8286, 0.6626, 0.6014], ["Ga", 0.8344, 0.1611, 0.5992], ["N", 0.1623, 0.6662, 0.5903], ["N", 0.3266, 0.992, 0.5895], ["N", 0.1659, 0.1661, 0.5869], ["N", 0.3303, 0.4948, 0.5879], ["N", 0.4939, 0.8255, 0.5883], ["N", 0.4981, 0.3284, 0.5901], ["N", 0.6597, 0.6581, 0.5882], ["N", 0.8321, 0.998, 0.5841], ["N", 0.6645, 0.1615, 0.5863], ["N", 0.8279, 0.4961, 0.587], ["N", 0.9961, 0.8287, 0.5873], ["N", 0.0008, 0.328, 0.5863], ["Ga", 0.1667, 0.6673, 0.547], ["Ga", 0.3303, 0.9987, 0.5456], ["Ga", 0.1667, 0.1682, 0.5455], ["Ga", 0.333, 0.4988, 0.5466], ["Ga", 0.4984, 0.8302, 0.5451], ["Ga", 0.4999, 0.3338, 0.5468], ["Ga", 0.6653, 0.6636, 0.546], ["Ga", 0.8339, 0.0006, 0.5437], ["Ga", 0.668, 0.1677, 0.5445], ["Ga", 0.8328, 0.4999, 0.5455], ["Ga", 0.9997, 0.8323, 0.5456], ["Ga", 0.0016, 0.3329, 0.5452], ["N", 0.0, 0.5, 0.532], ["N", 0.1667, 0.8333, 0.532], ["N", 0.0, 0.0, 0.532], ["N", 0.1667, 0.3333, 0.532], ["N", 0.3333, 0.6667, 0.532], ["N", 0.3333, 0.1667, 0.532], ["N", 0.5, 0.5, 0.532], ["N", 0.6667, 0.8333, 0.532], ["N", 0.5, 0.0, 0.532], ["N", 0.6667, 0.3333, 0.532], ["N", 0.8333, 0.6667, 0.532], ["N", 0.8333, 0.1667, 0.532], ["Ga", 0.0, 0.5, 0.49], ["Ga", 0.1667, 0.8333, 0.49], ["Ga", 0.0, 0.0, 0.49], ["Ga", 0.1667, 0.3333, 0.49], ["Ga", 0.3333, 0.6667, 0.49], ["Ga", 0.3333, 0.1667, 0.49], ["Ga", 0.5, 0.5, 0.49], ["Ga", 0.6667, 0.8333, 0.49], ["Ga", 0.5, 0.0, 0.49], ["Ga", 0.6667, 0.3333, 0.49], ["Ga", 0.8333, 0.6667, 0.49], ["Ga", 0.8333, 0.1667, 0.49], ["N", 0.1667, 0.6667, 0.4763], ["N", 0.3333, 1.0, 0.4763], ["N", 0.1667, 0.1667, 0.4763], ["N", 0.3333, 0.5, 0.4763], ["N", 0.5, 0.8333, 0.4763], ["N", 0.5, 0.3333, 0.4763], ["N", 0.6667, 0.6667, 0.4763], ["N", 0.8333, 1.0, 0.4763], ["N", 0.6667, 0.1667, 0.4763], ["N", 0.8333, 0.5, 0.4763], ["N", 0.0, 0.8333, 0.4763], ["N", 1.0, 0.3333, 0.4763], ["Ga", 0.1667, 0.6667, 0.4344], ["Ga", 0.3333, 1.0, 0.4344], ["Ga", 0.1667, 0.1667, 0.4344], ["Ga", 0.3333, 0.5, 0.4344], ["Ga", 0.5, 0.8333, 0.4344], ["Ga", 0.5, 0.3333, 0.4344], ["Ga", 0.6667, 0.6667, 0.4344], ["Ga", 0.8333, 1.0, 0.4344], ["Ga", 0.6667, 0.1667, 0.4344], ["Ga", 0.8333, 0.5, 0.4344], ["Ga", 0.0, 0.8333, 0.4344], ["Ga", 1.0, 0.3333, 0.4344], ["N", 0.0, 0.5, 0.4206], ["N", 0.1667, 0.8333, 0.4206], ["N", 0.0, 0.0, 0.4206], ["N", 0.1667, 0.3333, 0.4206], ["N", 0.3333, 0.6667, 0.4206], ["N", 0.3333, 0.1667, 0.4206], ["N", 0.5, 0.5, 0.4206], ["N", 0.6667, 0.8333, 0.4206], ["N", 0.5, 0.0, 0.4206], ["N", 0.6667, 0.3333, 0.4206], ["N", 0.8333, 0.6667, 0.4206], ["N", 0.8333, 0.1667, 0.4206], ["Ga", 0.0, 0.5, 0.3787], ["Ga", 0.1667, 0.8333, 0.3787], ["Ga", 0.0, 0.0, 0.3787], ["Ga", 0.1667, 0.3333, 0.3787], ["Ga", 0.3333, 0.6667, 0.3787], ["Ga", 0.3333, 0.1667, 0.3787], ["Ga", 0.5, 0.5, 0.3787], ["Ga", 0.6667, 0.8333, 0.3787], ["Ga", 0.5, 0.0, 0.3787], ["Ga", 0.6667, 0.3333, 0.3787], ["Ga", 0.8333, 0.6667, 0.3787], ["Ga", 0.8333, 0.1667, 0.3787], ["N", 0.1667, 0.6667, 0.365], ["N", 0.3333, 1.0, 0.365], ["N", 0.1667, 0.1667, 0.365], ["N", 0.3333, 0.5, 0.365], ["N", 0.5, 0.8333, 0.365], ["N", 0.5, 0.3333, 0.365], ["N", 0.6667, 0.6667, 0.365], ["N", 0.8333, 1.0, 0.365], ["N", 0.6667, 0.1667, 0.365], ["N", 0.8333, 0.5, 0.365], ["N", 0.0, 0.8333, 0.365], ["N", 1.0, 0.3333, 0.365], ["H", 0.3333, 1.0, 0.3431], ["H", 0.1667, 0.1667, 0.3431], ["H", 0.3333, 0.5, 0.3431], ["H", 0.5, 0.8333, 0.3431], ["H", 0.6667, 0.6667, 0.3431], ["H", 0.6667, 0.1667, 0.3431], ["H", 0.8333, 0.5, 0.3431], ["H", 0.0, 0.8333, 0.3431], ["H", 1.0, 0.3333, 0.3431], ["Ga", 0.0007, 0.5038, 0.0011], ["Ga", 0.1661, 0.8335, 0.9991], ["Ga", 0.0009, 0.0009, 0.9994], ["Ga", 0.18, 0.3411, 0.9937], ["Ga", 0.3361, 0.668, 0.0037], ["Ga", 0.3345, 0.1624, 0.9993], ["Ga", 0.5062, 0.5047, 0.0003], ["Ga", 0.6693, 0.8344, 0.002], ["Ga", 0.5017, 0.9967, 0.0015], ["Ga", 0.67, 0.3255, 0.0002], ["Ga", 0.8332, 0.6659, 0.0059], ["Ga", 0.8377, 0.1654, 0.0015], ["N", 0.1683, 0.6683, 0.0146], ["N", 0.3343, 0.997, 0.0139], ["N", 0.1694, 0.1713, 0.0113], ["N", 0.3362, 0.4978, 0.0137], ["N", 0.5038, 0.8329, 0.0153], ["N", 0.5041, 0.3336, 0.0118], ["N", 0.6671, 0.6668, 0.0159], ["N", 0.837, 0.0011, 0.0144], ["N", 0.6716, 0.1639, 0.0151], ["N", 0.8297, 0.4948, 0.0151], ["N", 0.0008, 0.8365, 0.0147], ["N", 0.0082, 0.3359, 0.0103], ["Ga", 0.1668, 0.6676, 0.0561], ["Ga", 0.3331, 0.9994, 0.0556], ["Ga", 0.1673, 0.1684, 0.0543], ["Ga", 0.3329, 0.4982, 0.0555], ["Ga", 0.5008, 0.8337, 0.0567], ["Ga", 0.5006, 0.3334, 0.055], ["Ga", 0.6656, 0.6663, 0.057], ["Ga", 0.8342, 0.0001, 0.0561], ["Ga", 0.6673, 0.1663, 0.0564], ["Ga", 0.8324, 0.4981, 0.0567], ["Ga", 0.0015, 0.8353, 0.0563], ["Ga", 0.0026, 0.334, 0.0546], ["N", 0.0, 0.5, 0.0694], ["N", 0.1667, 0.8333, 0.0694], ["N", 0.0, 0.0, 0.0694], ["N", 0.1667, 0.3333, 0.0694], ["N", 0.3333, 0.6667, 0.0694], ["N", 0.3333, 0.1667, 0.0694], ["N", 0.5, 0.5, 0.0694], ["N", 0.6667, 0.8333, 0.0694], ["N", 0.5, 0.0, 0.0694], ["N", 0.6667, 0.3333, 0.0694], ["N", 0.8333, 0.6667, 0.0694], ["N", 0.8333, 0.1667, 0.0694], ["Ga", 0.0, 0.5, 0.1113], ["Ga", 0.1667, 0.8333, 0.1113], ["Ga", 0.0, 0.0, 0.1113], ["Ga", 0.1667, 0.3333, 0.1113], ["Ga", 0.3333, 0.6667, 0.1113], ["Ga", 0.3333, 0.1667, 0.1113], ["Ga", 0.5, 0.5, 0.1113], ["Ga", 0.6667, 0.8333, 0.1113], ["Ga", 0.5, 0.0, 0.1113], ["Ga", 0.6667, 0.3333, 0.1113], ["Ga", 0.8333, 0.6667, 0.1113], ["Ga", 0.8333, 0.1667, 0.1113], ["N", 0.1667, 0.6667, 0.125], ["N", 0.3333, 1.0, 0.125], ["N", 0.1667, 0.1667, 0.125], ["N", 0.3333, 0.5, 0.125], ["N", 0.5, 0.8333, 0.125], ["N", 0.5, 0.3333, 0.125], ["N", 0.6667, 0.6667, 0.125], ["N", 0.8333, 1.0, 0.125], ["N", 0.6667, 0.1667, 0.125], ["N", 0.8333, 0.5, 0.125], ["N", 0.0, 0.8333, 0.125], ["N", 1.0, 0.3333, 0.125], ["Ga", 0.1667, 0.6667, 0.167], ["Ga", 0.3333, 1.0, 0.167], ["Ga", 0.1667, 0.1667, 0.167], ["Ga", 0.3333, 0.5, 0.167], ["Ga", 0.5, 0.8333, 0.167], ["Ga", 0.5, 0.3333, 0.167], ["Ga", 0.6667, 0.6667, 0.167], ["Ga", 0.8333, 1.0, 0.167], ["Ga", 0.6667, 0.1667, 0.167], ["Ga", 0.8333, 0.5, 0.167], ["Ga", 0.0, 0.8333, 0.167], ["Ga", 1.0, 0.3333, 0.167], ["N", 0.0, 0.5, 0.1807], ["N", 0.1667, 0.8333, 0.1807], ["N", 0.0, 0.0, 0.1807], ["N", 0.1667, 0.3333, 0.1807], ["N", 0.3333, 0.6667, 0.1807], ["N", 0.3333, 0.1667, 0.1807], ["N", 0.5, 0.5, 0.1807], ["N", 0.6667, 0.8333, 0.1807], ["N", 0.5, 0.0, 0.1807], ["N", 0.6667, 0.3333, 0.1807], ["N", 0.8333, 0.6667, 0.1807], ["N", 0.8333, 0.1667, 0.1807], ["Ga", 0.0, 0.5, 0.2227], ["Ga", 0.1667, 0.8333, 0.2227], ["Ga", 0.0, 0.0, 0.2227], ["Ga", 0.1667, 0.3333, 0.2227], ["Ga", 0.3333, 0.6667, 0.2227], ["Ga", 0.3333, 0.1667, 0.2227], ["Ga", 0.5, 0.5, 0.2227], ["Ga", 0.6667, 0.8333, 0.2227], ["Ga", 0.5, 0.0, 0.2227], ["Ga", 0.6667, 0.3333, 0.2227], ["Ga", 0.8333, 0.6667, 0.2227], ["Ga", 0.8333, 0.1667, 0.2227], ["N", 0.1667, 0.6667, 0.2364], ["N", 0.3333, 1.0, 0.2364], ["N", 0.1667, 0.1667, 0.2364], ["N", 0.3333, 0.5, 0.2364], ["N", 0.5, 0.8333, 0.2364], ["N", 0.5, 0.3333, 0.2364], ["N", 0.6667, 0.6667, 0.2364], ["N", 0.8333, 1.0, 0.2364], ["N", 0.6667, 0.1667, 0.2364], ["N", 0.8333, 0.5, 0.2364], ["N", 0.0, 0.8333, 0.2364], ["N", 1.0, 0.3333, 0.2364], ["H", 0.3333, 1.0, 0.2582], ["H", 0.1667, 0.1667, 0.2582], ["H", 0.3333, 0.5, 0.2582], ["H", 0.5, 0.8333, 0.2582], ["H", 0.6667, 0.6667, 0.2582], ["H", 0.6667, 0.1667, 0.2582], ["H", 0.8333, 0.5, 0.2582], ["H", 0.0, 0.8333, 0.2582], ["H", 1.0, 0.3333, 0.2582], ["N", 0.3957, 0.6385, 0.7458], ["Y", 0.2112, 0.6971, 0.9292], ["N", 0.3766, 0.1749, 0.7078], ["Si", 0.9685, 0.8236, 0.7257], ["O", 0.2713, 0.8856, 0.9035], ["O", 0.9493, 0.4367, 0.6364], ["O", 0.9161, 0.7801, 0.693], ["O", 0.2666, 0.0771, 0.8164], ["Si", 0.3325, 0.2446, 0.8176], ["O", 0.8358, 0.4156, 0.8412], ["O", 0.9849, 0.6617, 0.9169], ["O", 0.0341, 0.9531, 0.7831], ["Si", 0.5483, 0.377, 0.7616], ["O", 0.9941, 0.0185, 0.9592], ["Y", 0.9409, 0.3209, 0.7594], ["Y", 0.0883, 0.5936, 0.8199], ["O", 0.1408, 0.9219, 0.7253], ["O", 0.6988, 0.8236, 0.858], ["N", 0.4826, 0.8719, 0.6806], ["O", 0.3789, 0.6302, 0.9151], ["O", 0.9658, 0.1391, 0.7789], ["N", 0.5036, 0.466, 0.8977], ["O", 0.7085, 0.4787, 0.7745], ["O", 0.9761, 0.54, 0.9641], ["O", 0.9566, 0.2833, 0.8186], ["Si", 0.0115, 0.0456, 0.7592], ["N", 0.3457, 0.5205, 0.6953], ["Si", 0.9703, 0.6729, 0.9509], ["O", 0.5347, 0.9956, 0.9633], ["O", 0.202, 0.6606, 0.7177], ["O", 0.0897, 0.8057, 0.8594], ["Si", 0.2528, 0.5472, 0.7233], ["O", 0.8753, 0.2522, 0.8729], ["O", 0.3501, 0.669, 0.9643], ["O", 0.5619, 0.2439, 0.7513], ["N", 0.2086, 0.2875, 0.81], ["N", 0.9392, 0.7106, 0.7535], ["Si", 0.2079, 0.0889, 0.7152], ["Si", 0.3967, 0.3225, 0.8793], ["N", 0.9527, 0.4915, 0.783], ["Si", 0.0344, 0.1861, 0.8143], ["O", 0.7051, 0.8275, 0.9636], ["O", 0.2254, 0.4044, 0.889], ["Si", 0.8285, 0.2951, 0.6507], ["O", 0.6646, 0.2728, 0.9609], ["Y", 0.9118, 0.8395, 0.85], ["O", 0.6786, 0.9798, 0.7275], ["Si", 0.5634, 0.7266, 0.8382], ["O", 0.6749, 0.2888, 0.6409], ["Si", 0.4924, 0.5901, 0.7244], ["Y", 0.1917, 0.0141, 0.9288], ["N", 0.4868, 0.4611, 0.7441], ["Si", 0.9546, 0.7208, 0.6642], ["O", 0.9757, 0.6, 0.6809], ["Si", 0.0054, 0.7945, 0.7865], ["O", 0.3395, 0.15, 0.9605], ["O", 0.8612, 0.4497, 0.7311], ["Y", 0.6685, 0.4853, 0.8247], ["Si", 0.8466, 0.011, 0.6505], ["O", 0.6022, 0.1475, 0.7015], ["O", 0.6547, 0.1249, 0.9142], ["Si", 0.4861, 0.1398, 0.7248], ["N", 0.2398, 0.3938, 0.9518], ["Si", 0.8229, 0.259, 0.8402], ["Y", 0.3664, 0.5015, 0.7853], ["Si", 0.693, 0.6905, 0.9493], ["O", 0.7302, 0.6937, 0.916], ["Si", 0.6764, 0.5543, 0.8953], ["O", 0.8329, 0.6622, 0.6409], ["O", 0.8111, 0.9679, 0.914], ["Si", 0.8685, 0.5381, 0.7605], ["Si", 0.8427, 0.4595, 0.6961], ["N", 0.1981, 0.6436, 0.8757], ["Si", 0.2372, 0.821, 0.8707], ["O", 0.7606, 0.6069, 0.8651], ["O", 0.2954, 0.1317, 0.6412], ["N", 0.3609, 0.9147, 0.8449], ["N", 0.9935, 0.0127, 0.6383], ["O", 0.7134, 0.8696, 0.6354], ["Si", 0.5555, 0.9802, 0.7071], ["N", 0.1253, 0.8173, 0.9598], ["O", 0.8216, 0.6642, 0.9638], ["Y", 0.5113, 0.3159, 0.6687], ["O", 0.1807, 0.3423, 0.6434], ["O", 0.6975, 0.4524, 0.6912], ["Si", 0.1364, 0.0215, 0.6538], ["N", 0.5295, 0.5489, 0.9584], ["N", 0.1573, 0.8048, 0.7966], ["N", 0.6386, 0.7217, 0.7104], ["O", 0.9715, 0.0546, 0.8356], ["O", 0.5402, 0.8366, 0.8196], ["Y", 0.5599, 0.7293, 0.6661], ["Si", 0.3153, 0.4783, 0.6571], ["Y", 0.2567, 0.7473, 0.6747], ["O", 0.8175, 0.1348, 0.9589], ["O", 0.1256, 0.0735, 0.6857], ["N", 0.8963, 0.927, 0.7356], ["O", 0.0639, 0.4518, 0.9208], ["Si", 0.3071, 0.5768, 0.882], ["O", 0.5682, 0.6158, 0.8158], ["Si", 0.52, 0.9736, 0.8234], ["O", 0.2625, 0.6136, 0.798], ["Y", 0.3241, 0.7882, 0.7647], ["Y", 0.9106, 0.4625, 0.8914], ["N", 0.1208, 0.8488, 0.6501], ["Y", 0.7193, 0.0293, 0.8807], ["Si", 0.904, 0.067, 0.9389], ["N", 0.4718, 0.4844, 0.6468], ["O", 0.4268, 0.6291, 0.8583], ["O", 0.8867, 0.7142, 0.8115], ["N", 0.328, 0.1898, 0.9017], ["Si", 0.7533, 0.892, 0.7154], ["O", 0.719, 0.4441, 0.91], ["N", 0.6709, 0.109, 0.8363], ["Si", 0.2957, 0.9473, 0.8129], ["O", 0.4615, 0.3313, 0.7925], ["O", 0.1541, 0.1494, 0.7416], ["Si", 0.138, 0.3578, 0.9209], ["O", 0.4357, 0.9728, 0.7318], ["Y", 0.502, 0.3193, 0.9337], ["Si", 0.3829, 0.5575, 0.9469], ["O", 0.031, 0.1934, 0.9208], ["N", 0.3254, 0.6326, 0.6445], ["O", 0.8072, 0.9667, 0.6837], ["N", 0.8284, 0.149, 0.64], ["N", 0.4406, 0.3251, 0.8454], ["O", 0.1329, 0.4086, 0.7392], ["N", 0.4388, 0.981, 0.7932], ["Si", 0.6605, 0.13, 0.948], ["O", 0.8548, 0.3266, 0.6849]]}, "structure_after_r2scan": {"lattice_angstrom": [[9.567, 5.524, 0.0], [-9.567, 5.524, 0.0], [0.0, 0.0, 46.658]], "sites_fractional": [["Ga", 0.9935, 0.4932, 0.5998], ["Ga", 0.1534, 0.8319, 0.6057], ["Ga", 0.9952, 0.0009, 0.5986], ["Ga", 0.1645, 0.3331, 0.6036], ["Ga", 0.3252, 0.6584, 0.6044], ["Ga", 0.3263, 0.1648, 0.6015], ["Ga", 0.4921, 0.4988, 0.606], ["Ga", 0.6698, 0.8355, 0.5972], ["Ga", 0.4985, 0.9981, 0.5953], ["Ga", 0.6671, 0.3308, 0.6014], ["Ga", 0.8292, 0.6654, 0.6013], ["Ga", 0.8345, 0.1645, 0.5994], ["N", 0.1613, 0.6689, 0.5901], ["N", 0.327, 0.9947, 0.5894], ["N", 0.166, 0.169, 0.5869], ["N", 0.3304, 0.4982, 0.5877], ["N", 0.4946, 0.8286, 0.588], ["N", 0.4978, 0.3313, 0.5901], ["N", 0.6605, 0.6614, 0.5882], ["N", 0.8322, 0.0014, 0.5841], ["N", 0.6648, 0.1647, 0.5863], ["N", 0.8276, 0.4985, 0.5869], ["N", 0.9964, 0.8321, 0.5872], ["N", 0.0013, 0.3308, 0.5863], ["Ga", 0.1664, 0.6677, 0.5472], ["Ga", 0.3301, 0.9989, 0.5459], ["Ga", 0.1667, 0.1686, 0.5457], ["Ga", 0.333, 0.4992, 0.5467], ["Ga", 0.4983, 0.8306, 0.5454], ["Ga", 0.4999, 0.3343, 0.5471], ["Ga", 0.6653, 0.6639, 0.5462], ["Ga", 0.8341, 0.0009, 0.5438], ["Ga", 0.668, 0.168, 0.5447], ["Ga", 0.8327, 0.5001, 0.5456], ["Ga", 0.9997, 0.8326, 0.5458], ["Ga", 0.0018, 0.3332, 0.5454], ["N", 0.0, 0.5, 0.532], ["N", 0.1667, 0.8333, 0.532], ["N", 0.0, 0.0, 0.532], ["N", 0.1667, 0.3333, 0.532], ["N", 0.3333, 0.6667, 0.532], ["N", 0.3333, 0.1667, 0.532], ["N", 0.5, 0.5, 0.532], ["N", 0.6667, 0.8333, 0.532], ["N", 0.5, 0.0, 0.532], ["N", 0.6667, 0.3333, 0.532], ["N", 0.8333, 0.6667, 0.532], ["N", 0.8333, 0.1667, 0.532], ["Ga", 0.0, 0.5, 0.49], ["Ga", 0.1667, 0.8333, 0.49], ["Ga", 0.0, 0.0, 0.49], ["Ga", 0.1667, 0.3333, 0.49], ["Ga", 0.3333, 0.6667, 0.49], ["Ga", 0.3333, 0.1667, 0.49], ["Ga", 0.5, 0.5, 0.49], ["Ga", 0.6667, 0.8333, 0.49], ["Ga", 0.5, 0.0, 0.49], ["Ga", 0.6667, 0.3333, 0.49], ["Ga", 0.8333, 0.6667, 0.49], ["Ga", 0.8333, 0.1667, 0.49], ["N", 0.1667, 0.6667, 0.4763], ["N", 0.3333, 1.0, 0.4763], ["N", 0.1667, 0.1667, 0.4763], ["N", 0.3333, 0.5, 0.4763], ["N", 0.5, 0.8333, 0.4763], ["N", 0.5, 0.3333, 0.4763], ["N", 0.6667, 0.6667, 0.4763], ["N", 0.8333, 1.0, 0.4763], ["N", 0.6667, 0.1667, 0.4763], ["N", 0.8333, 0.5, 0.4763], ["N", 0.0, 0.8333, 0.4763], ["N", 1.0, 0.3333, 0.4763], ["Ga", 0.1667, 0.6667, 0.4344], ["Ga", 0.3333, 1.0, 0.4344], ["Ga", 0.1667, 0.1667, 0.4344], ["Ga", 0.3333, 0.5, 0.4344], ["Ga", 0.5, 0.8333, 0.4344], ["Ga", 0.5, 0.3333, 0.4344], ["Ga", 0.6667, 0.6667, 0.4344], ["Ga", 0.8333, 1.0, 0.4344], ["Ga", 0.6667, 0.1667, 0.4344], ["Ga", 0.8333, 0.5, 0.4344], ["Ga", 0.0, 0.8333, 0.4344], ["Ga", 1.0, 0.3333, 0.4344], ["N", 0.0, 0.5, 0.4206], ["N", 0.1667, 0.8333, 0.4206], ["N", 0.0, 0.0, 0.4206], ["N", 0.1667, 0.3333, 0.4206], ["N", 0.3333, 0.6667, 0.4206], ["N", 0.3333, 0.1667, 0.4206], ["N", 0.5, 0.5, 0.4206], ["N", 0.6667, 0.8333, 0.4206], ["N", 0.5, 0.0, 0.4206], ["N", 0.6667, 0.3333, 0.4206], ["N", 0.8333, 0.6667, 0.4206], ["N", 0.8333, 0.1667, 0.4206], ["Ga", 0.0, 0.5, 0.3787], ["Ga", 0.1667, 0.8333, 0.3787], ["Ga", 0.0, 0.0, 0.3787], ["Ga", 0.1667, 0.3333, 0.3787], ["Ga", 0.3333, 0.6667, 0.3787], ["Ga", 0.3333, 0.1667, 0.3787], ["Ga", 0.5, 0.5, 0.3787], ["Ga", 0.6667, 0.8333, 0.3787], ["Ga", 0.5, 0.0, 0.3787], ["Ga", 0.6667, 0.3333, 0.3787], ["Ga", 0.8333, 0.6667, 0.3787], ["Ga", 0.8333, 0.1667, 0.3787], ["N", 0.1667, 0.6667, 0.365], ["N", 0.3333, 1.0, 0.365], ["N", 0.1667, 0.1667, 0.365], ["N", 0.3333, 0.5, 0.365], ["N", 0.5, 0.8333, 0.365], ["N", 0.5, 0.3333, 0.365], ["N", 0.6667, 0.6667, 0.365], ["N", 0.8333, 1.0, 0.365], ["N", 0.6667, 0.1667, 0.365], ["N", 0.8333, 0.5, 0.365], ["N", 0.0, 0.8333, 0.365], ["N", 1.0, 0.3333, 0.365], ["H", 0.3333, 1.0, 0.3431], ["H", 0.1667, 0.1667, 0.3431], ["H", 0.3333, 0.5, 0.3431], ["H", 0.5, 0.8333, 0.3431], ["H", 0.6667, 0.6667, 0.3431], ["H", 0.6667, 0.1667, 0.3431], ["H", 0.8333, 0.5, 0.3431], ["H", 0.0, 0.8333, 0.3431], ["H", 1.0, 0.3333, 0.3431], ["Ga", 0.0014, 0.5065, 0.0007], ["Ga", 0.1667, 0.8365, 0.9988], ["Ga", 0.0016, 0.0037, 0.9992], ["Ga", 0.1808, 0.344, 0.9932], ["Ga", 0.3365, 0.6703, 0.0033], ["Ga", 0.3358, 0.165, 0.9988], ["Ga", 0.5066, 0.5072, 0.9998], ["Ga", 0.6702, 0.8366, 0.0017], ["Ga", 0.5028, 0.999, 0.0009], ["Ga", 0.6707, 0.3277, 0.9998], ["Ga", 0.8337, 0.6679, 0.0055], ["Ga", 0.8379, 0.1674, 0.0013], ["N", 0.1691, 0.6705, 0.0146], ["N", 0.3358, 0.9996, 0.0137], ["N", 0.1706, 0.1734, 0.0114], ["N", 0.3369, 0.5, 0.0136], ["N", 0.5048, 0.8354, 0.0151], ["N", 0.5052, 0.3363, 0.0119], ["N", 0.668, 0.6689, 0.0158], ["N", 0.8376, 0.0034, 0.0145], ["N", 0.6721, 0.166, 0.0149], ["N", 0.8302, 0.497, 0.015], ["N", 0.0008, 0.8387, 0.0147], ["N", 0.0083, 0.3382, 0.0104], ["Ga", 0.1668, 0.6679, 0.0559], ["Ga", 0.3333, 0.9997, 0.0553], ["Ga", 0.1675, 0.1687, 0.0541], ["Ga", 0.3329, 0.4984, 0.0553], ["Ga", 0.5009, 0.8341, 0.0564], ["Ga", 0.5008, 0.3337, 0.0547], ["Ga", 0.6657, 0.6665, 0.0568], ["Ga", 0.8343, 0.0003, 0.056], ["Ga", 0.6673, 0.1665, 0.0562], ["Ga", 0.8324, 0.4983, 0.0564], ["Ga", 0.0014, 0.8356, 0.0561], ["Ga", 0.0028, 0.3344, 0.0543], ["N", 0.0, 0.5, 0.0694], ["N", 0.1667, 0.8333, 0.0694], ["N", 0.0, 0.0, 0.0694], ["N", 0.1667, 0.3333, 0.0694], ["N", 0.3333, 0.6667, 0.0694], ["N", 0.3333, 0.1667, 0.0694], ["N", 0.5, 0.5, 0.0694], ["N", 0.6667, 0.8333, 0.0694], ["N", 0.5, 0.0, 0.0694], ["N", 0.6667, 0.3333, 0.0694], ["N", 0.8333, 0.6667, 0.0694], ["N", 0.8333, 0.1667, 0.0694], ["Ga", 0.0, 0.5, 0.1113], ["Ga", 0.1667, 0.8333, 0.1113], ["Ga", 0.0, 0.0, 0.1113], ["Ga", 0.1667, 0.3333, 0.1113], ["Ga", 0.3333, 0.6667, 0.1113], ["Ga", 0.3333, 0.1667, 0.1113], ["Ga", 0.5, 0.5, 0.1113], ["Ga", 0.6667, 0.8333, 0.1113], ["Ga", 0.5, 0.0, 0.1113], ["Ga", 0.6667, 0.3333, 0.1113], ["Ga", 0.8333, 0.6667, 0.1113], ["Ga", 0.8333, 0.1667, 0.1113], ["N", 0.1667, 0.6667, 0.125], ["N", 0.3333, 1.0, 0.125], ["N", 0.1667, 0.1667, 0.125], ["N", 0.3333, 0.5, 0.125], ["N", 0.5, 0.8333, 0.125], ["N", 0.5, 0.3333, 0.125], ["N", 0.6667, 0.6667, 0.125], ["N", 0.8333, 1.0, 0.125], ["N", 0.6667, 0.1667, 0.125], ["N", 0.8333, 0.5, 0.125], ["N", 0.0, 0.8333, 0.125], ["N", 1.0, 0.3333, 0.125], ["Ga", 0.1667, 0.6667, 0.167], ["Ga", 0.3333, 1.0, 0.167], ["Ga", 0.1667, 0.1667, 0.167], ["Ga", 0.3333, 0.5, 0.167], ["Ga", 0.5, 0.8333, 0.167], ["Ga", 0.5, 0.3333, 0.167], ["Ga", 0.6667, 0.6667, 0.167], ["Ga", 0.8333, 1.0, 0.167], ["Ga", 0.6667, 0.1667, 0.167], ["Ga", 0.8333, 0.5, 0.167], ["Ga", 0.0, 0.8333, 0.167], ["Ga", 1.0, 0.3333, 0.167], ["N", 0.0, 0.5, 0.1807], ["N", 0.1667, 0.8333, 0.1807], ["N", 0.0, 0.0, 0.1807], ["N", 0.1667, 0.3333, 0.1807], ["N", 0.3333, 0.6667, 0.1807], ["N", 0.3333, 0.1667, 0.1807], ["N", 0.5, 0.5, 0.1807], ["N", 0.6667, 0.8333, 0.1807], ["N", 0.5, 0.0, 0.1807], ["N", 0.6667, 0.3333, 0.1807], ["N", 0.8333, 0.6667, 0.1807], ["N", 0.8333, 0.1667, 0.1807], ["Ga", 0.0, 0.5, 0.2227], ["Ga", 0.1667, 0.8333, 0.2227], ["Ga", 0.0, 0.0, 0.2227], ["Ga", 0.1667, 0.3333, 0.2227], ["Ga", 0.3333, 0.6667, 0.2227], ["Ga", 0.3333, 0.1667, 0.2227], ["Ga", 0.5, 0.5, 0.2227], ["Ga", 0.6667, 0.8333, 0.2227], ["Ga", 0.5, 0.0, 0.2227], ["Ga", 0.6667, 0.3333, 0.2227], ["Ga", 0.8333, 0.6667, 0.2227], ["Ga", 0.8333, 0.1667, 0.2227], ["N", 0.1667, 0.6667, 0.2364], ["N", 0.3333, 1.0, 0.2364], ["N", 0.1667, 0.1667, 0.2364], ["N", 0.3333, 0.5, 0.2364], ["N", 0.5, 0.8333, 0.2364], ["N", 0.5, 0.3333, 0.2364], ["N", 0.6667, 0.6667, 0.2364], ["N", 0.8333, 1.0, 0.2364], ["N", 0.6667, 0.1667, 0.2364], ["N", 0.8333, 0.5, 0.2364], ["N", 0.0, 0.8333, 0.2364], ["N", 1.0, 0.3333, 0.2364], ["H", 0.3333, 1.0, 0.2582], ["H", 0.1667, 0.1667, 0.2582], ["H", 0.3333, 0.5, 0.2582], ["H", 0.5, 0.8333, 0.2582], ["H", 0.6667, 0.6667, 0.2582], ["H", 0.6667, 0.1667, 0.2582], ["H", 0.8333, 0.5, 0.2582], ["H", 0.0, 0.8333, 0.2582], ["H", 1.0, 0.3333, 0.2582], ["N", 0.3939, 0.6489, 0.7456], ["Y", 0.2127, 0.7031, 0.9288], ["N", 0.3739, 0.1835, 0.7074], ["Si", 0.9664, 0.8336, 0.7253], ["O", 0.27, 0.8915, 0.9033], ["O", 0.9474, 0.441, 0.6363], ["O", 0.9153, 0.7884, 0.6925], ["O", 0.264, 0.0867, 0.8168], ["Si", 0.3282, 0.2539, 0.8174], ["O", 0.8334, 0.426, 0.8411], ["O", 0.987, 0.6709, 0.9168], ["O", 0.0313, 0.9629, 0.7829], ["Si", 0.5447, 0.3859, 0.7615], ["O", 0.9964, 0.0284, 0.9595], ["Y", 0.9419, 0.3328, 0.7605], ["Y", 0.0869, 0.6084, 0.8198], ["O", 0.1388, 0.9318, 0.7248], ["O", 0.7007, 0.8337, 0.8574], ["N", 0.4798, 0.8834, 0.68], ["O", 0.3795, 0.6348, 0.9151], ["O", 0.9616, 0.1472, 0.7787], ["N", 0.5049, 0.4717, 0.8975], ["O", 0.7052, 0.4884, 0.7742], ["O", 0.9779, 0.5466, 0.9641], ["O", 0.9512, 0.2922, 0.8173], ["Si", 0.0091, 0.0554, 0.7591], ["N", 0.3439, 0.5319, 0.695], ["Si", 0.9725, 0.6796, 0.9507], ["O", 0.5353, 0.0011, 0.9626], ["O", 0.1976, 0.6678, 0.7178], ["O", 0.0858, 0.8066, 0.8591], ["Si", 0.2508, 0.5566, 0.7235], ["O", 0.881, 0.2664, 0.872], ["O", 0.3516, 0.6744, 0.9641], ["O", 0.5565, 0.2514, 0.7515], ["N", 0.2034, 0.2953, 0.8095], ["N", 0.936, 0.7206, 0.753], ["Si", 0.2054, 0.0986, 0.7152], ["Si", 0.3978, 0.3293, 0.879], ["N", 0.9524, 0.5055, 0.7829], ["Si", 0.0296, 0.1948, 0.8139], ["O", 0.7052, 0.8308, 0.9635], ["O", 0.2248, 0.4118, 0.8889], ["Si", 0.8263, 0.3003, 0.6509], ["O", 0.6674, 0.2777, 0.9607], ["Y", 0.912, 0.8484, 0.8488], ["O", 0.676, 0.9901, 0.7271], ["Si", 0.5635, 0.7374, 0.8379], ["O", 0.6729, 0.2932, 0.6408], ["Si", 0.4903, 0.5995, 0.7247], ["Y", 0.1946, 0.0211, 0.9283], ["N", 0.4837, 0.4684, 0.7434], ["Si", 0.9542, 0.7273, 0.6642], ["O", 0.9744, 0.6062, 0.6809], ["Si", 0.0041, 0.8049, 0.7859], ["O", 0.3427, 0.1561, 0.9602], ["O", 0.858, 0.458, 0.7312], ["Y", 0.6647, 0.4938, 0.8241], ["Si", 0.845, 0.0162, 0.6506], ["O", 0.599, 0.1578, 0.7014], ["O", 0.6605, 0.1314, 0.9138], ["Si", 0.4826, 0.1486, 0.7248], ["N", 0.238, 0.3995, 0.9515], ["Si", 0.821, 0.2701, 0.8397], ["Y", 0.3625, 0.51, 0.7852], ["Si", 0.6926, 0.6939, 0.9491], ["O", 0.7301, 0.6996, 0.9159], ["Si", 0.6777, 0.5623, 0.8947], ["O", 0.8344, 0.6669, 0.6405], ["O", 0.8133, 0.972, 0.9142], ["Si", 0.8655, 0.5483, 0.7605], ["Si", 0.8414, 0.4666, 0.6963], ["N", 0.1996, 0.6517, 0.8762], ["Si", 0.2361, 0.8274, 0.8703], ["O", 0.7595, 0.6168, 0.8644], ["O", 0.2936, 0.1367, 0.641], ["N", 0.3568, 0.9217, 0.8445], ["N", 0.9919, 0.0179, 0.6383], ["O", 0.7119, 0.8753, 0.6352], ["Si", 0.5526, 0.9903, 0.7069], ["N", 0.1266, 0.8241, 0.9599], ["O", 0.8219, 0.6682, 0.9637], ["Y", 0.5094, 0.3229, 0.6692], ["O", 0.181, 0.3502, 0.6431], ["O", 0.6972, 0.4601, 0.6904], ["Si", 0.135, 0.0276, 0.654], ["N", 0.5295, 0.5523, 0.9583], ["N", 0.157, 0.8176, 0.7958], ["N", 0.6358, 0.731, 0.7105], ["O", 0.9646, 0.065, 0.8359], ["O", 0.5384, 0.8469, 0.8198], ["Y", 0.5578, 0.74, 0.6667], ["Si", 0.3145, 0.4868, 0.6572], ["Y", 0.2538, 0.7525, 0.6752], ["O", 0.8173, 0.138, 0.9591], ["O", 0.1239, 0.0831, 0.6854], ["N", 0.895, 0.9378, 0.7351], ["O", 0.0636, 0.4603, 0.9205], ["Si", 0.3076, 0.5838, 0.8818], ["O", 0.5674, 0.627, 0.8154], ["Si", 0.5186, 0.9842, 0.8238], ["O", 0.2605, 0.6233, 0.7983], ["Y", 0.3238, 0.7983, 0.7653], ["Y", 0.9141, 0.4746, 0.8902], ["N", 0.1196, 0.8549, 0.6497], ["Y", 0.7336, 0.0425, 0.8795], ["Si", 0.9052, 0.0732, 0.9388], ["N", 0.4705, 0.4918, 0.6468], ["O", 0.4296, 0.6398, 0.8587], ["O", 0.8854, 0.7241, 0.8109], ["N", 0.3275, 0.1962, 0.9013], ["Si", 0.75, 0.9009, 0.7157], ["O", 0.7222, 0.4528, 0.9091], ["N", 0.6692, 0.1192, 0.837], ["Si", 0.2951, 0.9588, 0.8126], ["O", 0.4575, 0.3413, 0.7923], ["O", 0.1521, 0.1591, 0.7415], ["Si", 0.1367, 0.3656, 0.9205], ["O", 0.4323, 0.9813, 0.7316], ["Y", 0.5059, 0.3225, 0.9324], ["Si", 0.3831, 0.5619, 0.9467], ["O", 0.0275, 0.2016, 0.9204], ["N", 0.3235, 0.6401, 0.6442], ["O", 0.8029, 0.9712, 0.6835], ["N", 0.8269, 0.1542, 0.6401], ["N", 0.4375, 0.3369, 0.8449], ["O", 0.1327, 0.4175, 0.7396], ["N", 0.4399, 0.9943, 0.7934], ["Si", 0.6629, 0.135, 0.9474], ["O", 0.8535, 0.3338, 0.685]]}, "definitions": "The barrier for holes is the channel's valence edge less the insulator's, and that for electrons is the insulator's conduction edge less the channel's. By our own rule, the glass's valence edge passes over one filled level for every 20 anions, which in oxides usually puts it 0.2 to 0.7 eV under the highest, and with nitrogen can put it further. Its conduction edge passes over up to as many empty levels that are spread over fewer than ten atoms.", "run_times": ["r²SCAN and HSE06 on the channel's crystal (4 atoms): 11 s on 16 vCPUs (Intel Xeon).", "melt, quench and vibrations of the glass with PET-MAD, 6 runs (115 atoms): 2,592 to 3,062 s each on 4 vCPUs (AMD EPYC).", "r²SCAN relaxation of the glass in the DFT code, 6 runs (115 atoms): 196 to 542 s each on 16 vCPUs (Intel Xeon).", "levels of the glass in the DFT code, once with HSE06 and twice with dielectric-dependent PBE0, 6 runs (115 atoms): 278 to 469 s each on 16 vCPUs (Intel Xeon).", "melt and quench of the insulator on the channel with PET-MAD, 10 runs (298 atoms): 813 to 1,959 s each on 16 vCPUs (AMD EPYC, Intel Xeon).", "r²SCAN relaxation of the stack in the DFT code, 10 runs (388 atoms): 328 to 979 s each on 16 vCPUs (Intel Xeon)."]}